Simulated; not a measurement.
{"formula": "Sr4HfTi3O12", "space_group": "Cmmm", "property": "phonon spectrum", "method": {"name": "harmonic phonons by finite displacements in r²SCAN", "program": "Our DFT code for the forces and phonopy 4.13 for the interpolation, with our own scripts for the force constants and sums", "known_error": "In our tests of r²SCAN, 11 of 136 crystals with a measured structure had an imaginary mode, and in 7 crystals whose lowest mode was at 20i to 73i cm⁻¹, VASP's lay within 9 cm⁻¹ of it."}, "notes": ["The force constants are from frozen waves at 6 distinct wavevectors, on a superlattice that is at least 7 Å across.", "The LO–TO splitting is from Born charges and ε∞ found by perturbation theory in our DFT code with r²SCAN.", "The zone's boundary is listed only where a wave doubles the cell.", "The dispersion's lines are in the reciprocal axes of the conventional cell, and run from Γ up to the wave that doubles the primitive cell. A point with * is interpolated, which is least sure for the lowest branches, and can make a real mode imaginary. At ζ = 0 the longitudinal modes have their shift for that direction. On a superlattice under 10 Å across, a low mode with * can be off by half or more, as one was in our test of HfVGe.", "A negative frequency is an imaginary one.", "Wavevectors q are in the reciprocal axes of the conventional cell. After ≡ comes the shortest equivalent one.", "The values leave out spin–orbit coupling.", "The remaining notes are on the crystal's structure and ground state.", "The gap in r²SCAN is typically 20 to 30% too narrow, by our tests."], "caution": "Some of these results are doubtful; see the notes after them.", "values": {"has_imaginary_modes": true, "most_imaginary_frequency_cm-1": -179, "most_imaginary_at": "Γ", "highest_frequency_cm-1": 944, "optical_frequencies_at_gamma_cm-1": [-179, -142, -140, -106, -54, 67, 83, 88, 96, 96, 98, 104, 110, 116, 120, 125, 129, 136, 139, 147, 156, 163, 167, 169, 205, 215, 224, 234, 244, 259, 260, 263, 273, 287, 295, 298, 302, 307, 318, 382, 396, 408, 450, 463, 487, 494, 497, 508, 509, 523, 560, 561, 584, 698, 769, 776, 845], "frequencies_at_zone_boundary_cm-1": {"q = (1, 0, 0) ≡ (0, 1, 0)": [-170, -143, -128, -114, -82, 51, 67, 70, 72, 88, 90, 96, 97, 97, 102, 109, 112, 117, 126, 137, 143, 144, 146, 150, 163, 190, 204, 226, 230, 245, 250, 256, 257, 257, 263, 263, 286, 287, 294, 309, 316, 319, 413, 434, 450, 456, 481, 482, 490, 495, 505, 514, 520, 532, 584, 698, 741, 771, 800, 849], "q = (1/2, 1/2, 0)": [-163, -126, -120, 56, 58, 71, 79, 91, 94, 96, 98, 99, 108, 118, 118, 118, 121, 124, 133, 147, 152, 165, 167, 178, 180, 194, 205, 221, 226, 232, 247, 258, 259, 265, 268, 270, 271, 283, 294, 311, 320, 371, 378, 405, 457, 461, 473, 482, 489, 493, 506, 511, 523, 557, 581, 698, 770, 772, 802, 850], "q = (1, 0, 1/2) ≡ (0, 1, 1/2)": [-145, -126, -109, -89, 57, 85, 86, 97, 98, 99, 99, 105, 110, 111, 112, 120, 120, 125, 127, 132, 147, 192, 218, 228, 238, 240, 244, 254, 275, 277, 282, 304, 311, 319, 324, 371, 389, 394, 398, 410, 425, 431, 431, 434, 434, 452, 455, 456, 464, 474, 487, 504, 544, 561, 567, 646, 761, 789, 812, 941], "q = (0, 0, 1/2)": [-144, -109, -104, 56, 92, 92, 94, 95, 96, 104, 105, 107, 112, 112, 114, 114, 116, 122, 127, 138, 144, 145, 160, 189, 224, 228, 247, 256, 262, 282, 294, 306, 319, 324, 336, 356, 366, 375, 401, 434, 436, 436, 437, 447, 447, 450, 451, 456, 458, 459, 476, 514, 552, 568, 569, 610, 765, 793, 809, 941], "q = (1/2, 1/2, 1/2)": [-112, -28, 68, 87, 90, 93, 94, 96, 98, 105, 107, 110, 112, 114, 118, 120, 122, 127, 143, 164, 164, 165, 193, 196, 202, 208, 210, 262, 283, 293, 314, 319, 328, 346, 351, 351, 354, 384, 384, 395, 406, 411, 416, 444, 447, 456, 461, 462, 473, 475, 487, 498, 545, 552, 583, 669, 773, 787, 806, 944]}, "dispersion_cm-1": {"(ζ, 0, 0)": {"ζ = 0": [-179, -140, -106, -54, 0, 0, 0, 54, 83, 88, 96, 96, 97, 98, 110, 116, 119, 120, 125, 132, 139, 147, 156, 163, 167, 168, 205, 215, 225, 233, 244, 259, 260, 263, 273, 287, 295, 298, 302, 307, 318, 381, 382, 408, 434, 450, 463, 493, 497, 508, 509, 510, 523, 560, 561, 698, 769, 776, 782, 845], "ζ = 1/2*": [-164, -124, -121, 51, 56, 74, 77, 86, 94, 96, 97, 104, 104, 118, 119, 120, 122, 126, 132, 147, 149, 150, 164, 186, 190, 200, 200, 224, 227, 238, 241, 256, 259, 271, 272, 273, 275, 278, 279, 314, 327, 353, 390, 404, 456, 467, 468, 474, 489, 502, 507, 510, 526, 549, 585, 698, 768, 775, 801, 851], "ζ = 1": [-170, -143, -128, -114, -82, 51, 67, 70, 72, 88, 90, 96, 97, 97, 102, 109, 112, 117, 126, 137, 143, 144, 146, 150, 163, 190, 204, 226, 230, 245, 250, 256, 257, 257, 263, 263, 286, 287, 294, 309, 316, 319, 413, 434, 450, 456, 481, 482, 490, 495, 505, 514, 520, 532, 584, 698, 741, 771, 800, 849]}, "(0, ζ, 0)": {"ζ = 0": [-179, -142, -140, -106, 0, 0, 0, 67, 83, 88, 96, 96, 98, 104, 110, 116, 120, 125, 129, 133, 136, 139, 155, 163, 167, 169, 204, 215, 225, 234, 244, 257, 260, 263, 273, 278, 290, 295, 302, 307, 318, 382, 396, 408, 442, 450, 463, 487, 494, 497, 509, 514, 523, 560, 584, 698, 747, 776, 800, 845], "ζ = 1/2*": [-174, -142, -135, -110, -26, 44, 45, 74, 74, 75, 88, 94, 97, 98, 98, 109, 117, 118, 129, 140, 140, 152, 155, 155, 164, 189, 207, 211, 232, 240, 243, 246, 258, 258, 267, 280, 287, 290, 294, 307, 318, 348, 410, 424, 441, 461, 473, 477, 493, 494, 514, 516, 516, 547, 584, 698, 744, 772, 800, 847], "ζ = 1": [-170, -143, -128, -114, -82, 51, 67, 70, 72, 88, 90, 96, 97, 97, 102, 109, 112, 117, 126, 137, 143, 144, 146, 150, 163, 190, 204, 226, 230, 245, 250, 256, 257, 257, 263, 263, 286, 287, 294, 309, 316, 319, 413, 434, 450, 456, 481, 482, 490, 495, 505, 514, 520, 532, 584, 698, 741, 771, 800, 849]}, "(0, 0, ζ)": {"ζ = 0": [-146, -142, -106, -54, 0, 0, 0, 67, 83, 88, 96, 96, 98, 104, 110, 114, 116, 125, 129, 136, 136, 147, 156, 163, 165, 169, 205, 215, 224, 234, 244, 259, 260, 263, 273, 287, 295, 298, 302, 307, 318, 382, 396, 408, 448, 450, 464, 487, 494, 508, 509, 523, 560, 561, 584, 586, 769, 776, 798, 845], "ζ = 1/4*": [-121, -40, -20, 68, 78, 86, 89, 91, 98, 98, 98, 104, 118, 118, 120, 127, 128, 128, 138, 141, 167, 171, 173, 174, 191, 207, 223, 235, 241, 243, 260, 270, 270, 279, 297, 304, 320, 339, 355, 360, 384, 392, 401, 411, 457, 471, 472, 477, 479, 492, 494, 505, 557, 562, 577, 603, 772, 779, 803, 888], "ζ = 1/2": [-144, -109, -104, 56, 92, 92, 94, 95, 96, 104, 105, 107, 112, 112, 114, 114, 116, 122, 127, 138, 144, 145, 160, 189, 224, 228, 247, 256, 262, 282, 294, 306, 319, 324, 336, 356, 366, 375, 401, 434, 436, 436, 437, 447, 447, 450, 451, 456, 458, 459, 476, 514, 552, 568, 569, 610, 765, 793, 809, 941]}}, "density_of_states": {"bin_width_cm-1": 50, "percent_of_modes": [1, 12, 14, 9, 9, 7, 7, 5, 5, 11, 4, 3, 0, 1, 0, 4, 1, 1, 1], "percent_imaginary": 4.3}, "mean_frequency_cm-1": null, "zero_point_energy_meV_per_atom": null, "vibrational_entropy_J_per_K_mol_atoms": null, "isochoric_heat_capacity_J_per_K_mol_atoms": null}, "structure": {"cell": {"a": 7.921, "b": 15.817, "c": 3.978}, "sites": [["Sr", "8p", 0.2419, 0.1278, 0], ["Hf", "2c", 0.5, 0, 0.5], ["Ti", "2d", 0, 0, 0.5], ["Ti", "4j", 0, 0.2493, 0.5], ["O", "2a", 0, 0, 0], ["O", "2b", 0.5, 0, 0], ["O", "4f", 0.25, 0.25, 0.5], ["O", "4h", 0.2417, 0, 0.5], ["O", "4i", 0, 0.2466, 0], ["O", "4j", 0, 0.1249, 0.5], ["O", "4j", 0, 0.3696, 0.5]], "relaxed_in": "r²SCAN", "starting_structure": "a calculated one from the Materials Project"}, "ground_state": {"method": "r²SCAN", "program": "our DFT code", "energy_above_hull_meV_per_atom": 22, "magnetic_order": "none"}, "notes_on_the_results": {"notes": ["There are imaginary modes at 6 of the 6 wavevectors that were calculated. The lowest calculated mode is 179i cm⁻¹ at Γ. It has 50% of its kinetic energy on Ti and 47% on O, and moves the atoms mostly along c. So the crystal would distort at 0 K, unless zero-point motion prevents it. Heat can make such a structure stable, which harmonic phonons can't show.", "The optical frequencies at Γ are without the shift of the longitudinal modes, which takes none above the highest.", "The sums over the modes don't count as values, since they need every mode to be real. With every imaginary mode, which is 4.3% of all, taken as a real one of the same size, the sums over the zone give a mean frequency of 303 cm⁻¹, a zero-point energy of 56.3 meV per atom, and at 298 K an entropy of 24.8 and a heat capacity of 20.3 J/(K·mol of atoms). The lowest gap in the spectrum runs from 698 to 741 cm⁻¹."]}, "run_times": {"this_property": ["Our DFT code, r²SCAN single point (20 atoms, 96 k-points): 20 s on 4 vCPUs (AMD EPYC).", "Our DFT code, r²SCAN single point, 93 runs: from 10 s (20 atoms, 96 k-points) to 44 s (40 atoms, 48 k-points) on 16 vCPUs (AMD EPYC), summing to 43 min.", "Our DFT code, r²SCAN DFPT permittivity and Born charges with their ground state (20 atoms, 64 k-points, further k-points of its own for the field's response): 33 s on 16 vCPUs (AMD EPYC).", "phonopy, phonon spectrum and thermal properties from given force constants (20 atoms): 6 s on 4 vCPUs (AMD EPYC).", "phonopy, phonon density of states from given force constants (20 atoms): 4 s on 4 vCPUs (AMD EPYC).", "phonopy, phonon dispersion from given force constants (20 atoms): 2 s on 4 vCPUs (AMD EPYC).", "Together these used 12 vCPU-hours."]}}